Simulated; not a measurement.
{"formula": "AlVO4", "space_group": "P-1", "property": "point defect", "of": {"defect": "Si on Al's site", "site": ["Al", "2i", 0.4609, 0.383, 0.7101]}, "method": {"name": "r²SCAN supercell at one k-point, searched from several starting structures in PBEsol, corrected for its size, and set against HSE06's band edges", "program": "VASP 6.6.1, with our DFT code for the band edges and the permittivity, our DFT code for the search for higher spins, and pydefect 0.10.1 for the correction", "known_error": "Twenty donors' levels were 0.15 eV from measured ones on average, but the seven deeper than 0.1 eV were 0.4 off and the worst 1.4; formation energies were 0.5 eV off for Schottky and Frenkel pairs, nearly all in halides, and a like calculation of neutral oxygen vacancies was 0.8 eV off."}, "notes": ["The remaining notes are on the crystal's structure and ground state.", "In our tests on thirteen oxides of pentavalent V, the gap in r²SCAN was from 13% narrower than the measured one to 30% wider, and more often wider."], "caution": "Some of these results are doubtful; see the notes after them.", "structure": {"cell": {"a": 6.523, "b": 7.744, "c": 9.12, "alpha": 96.21, "beta": 107.21, "gamma": 101.43}, "sites": [["Al", "2i", 0.0372, 0.1926, 0.4924], ["Al", "2i", 0.2509, 0.8003, 0.0918], ["Al", "2i", 0.4609, 0.383, 0.7101], ["V", "2i", 0.0029, 0.4963, 0.7552], ["V", "2i", 0.196, 0.1002, 0.8438], ["V", "2i", 0.4831, 0.1997, 0.3751], ["O", "2i", 0.0426, 0.2007, 0.9255], ["O", "2i", 0.0492, 0.0233, 0.6427], ["O", "2i", 0.0492, 0.349, 0.3522], ["O", "2i", 0.1553, 0.3684, 0.6741], ["O", "2i", 0.1594, 0.5976, 0.9319], ["O", "2i", 0.2486, 0.6353, 0.2365], ["O", "2i", 0.2529, 0.7972, 0.5326], ["O", "2i", 0.2577, 0.935, 0.9342], ["O", "2i", 0.3546, 0.2267, 0.5239], ["O", "2i", 0.3582, 0.0093, 0.246], ["O", "2i", 0.4562, 0.2427, 0.8612], ["O", "2i", 0.4778, 0.3818, 0.2852]], "relaxed_in": "r²SCAN", "starting_structure": "a calculated one from the Materials Project"}, "values": {"host_band_gap_eV": 4.72, "stable_charges": [1, 0], "further_charges_may_be_stable": true, "transition_levels": [{"charges": "+1/0", "above_valence_band_eV": 3.58, "below_conduction_band_eV": 1.14}], "formation_energy_with_fermi_level_at_valence_band_top_eV": {"+1": -1.92, "0": 1.66}, "formation_energy_with_fermi_level_in_mid_gap_eV": 0.44, "growth_for_these_energies": {"favours_the_defect": "most", "chemical_potentials_from_elements_at_0_K_eV": {"Si": -5.18, "Al": -5.38}, "in_equilibrium_with": ["solid SiO₂ from the Materials Project", "solid V₆O₁₃ from the Materials Project", "solid Al₂SiO₅ from the Materials Project"]}, "unpaired_electrons": {"+1": 0, "0": 1}, "capture_of_a_carrier": {"charge_before": 0, "captures": "hole", "zero_phonon_line_eV": 3.58, "relaxation_energy_eV": null, "mean_phonon_energy_meV": null, "huang_rhys_factor": null, "classical_barrier_to_nonradiative_capture_eV": null, "emission_peak_if_radiative_eV": null, "emission_width_at_300_K_eV": null}}, "ground_state": {"method": "r²SCAN", "program": "our DFT code", "energy_above_hull_meV_per_atom": 0, "magnetic_order": "none"}, "notes_on_the_results": {"notes": ["Charges from +1 to −1 were calculated, in a supercell of 108 atoms whose images lie 10.7 Å apart. There, at one mean-value k-point, away from Γ, VASP relaxed ten defect structures with PBEsol, and then, with r²SCAN, the best at each charge that the defect held. A relaxation stops, often at its first step in the second functional, once it is predicted to gain under 4 meV more in the first or 8 meV in the second, and that gain is counted. One that runs out of steps may have up to 50 meV left. The size correction (after Kumagai and Oba) uses a static permittivity of 7.8 to 9.4 by axis. Of three sites it is on the one that is lowest at a charge of +1, by 0.03 and 0.12 eV in PBEsol. Its other charges were started only there, and on another site its levels may differ.", "Aligned by the mean electrostatic potential, HSE06's valence-band top lies 0.73 eV below r²SCAN's, and its conduction-band bottom 0.53 eV above r²SCAN's, whose gap is 3.45 eV with the supercell's settings. Unless it is said below, a deep level stays put while those edges move, so its depth changes by that edge's shift.", "At a charge of +1, it has 5 O at 1.66 to 1.82 Å, where Al had 5 O at 1.78 to 1.90 Å. At a charge of 0, with one unpaired electron and 83% of the atoms' spin on one V, it has 5 O at 1.66 to 1.82 Å, where Al had 5 O at 1.78 to 1.90 Å. At a charge of −1, with two unpaired electrons and 77% of the atoms' spin on two V, it has 5 O at 1.62 to 1.85 Å, where Al had 5 O at 1.78 to 1.90 Å.", "Where a closed shell's last filled and first empty orbitals lay close in energy and were at least partly localised, our DFT code relaxed it in r²SCAN both without spin and as a triplet. For the charge of −1, where they lay 0.02 eV apart, the triplet was then relaxed in VASP too, and there it lies 1.49 eV lower than the closed shell once the spread carriers have moved with the band edges (0.42 eV lower before), and so takes its place. No state with opposed spins and no net moment was sought.", "At a charge of 0 the defect can capture a hole from the valence-band top, which frees 3.58 eV. The energy that the atoms then give to phonons is too sensitive to the small forces that were left on the initial structure, so it isn't given, and nor is what follows from it. Any error in HSE06's gap passes into these energies. The hole is taken from its band's edge, though by this method it first traps itself in this crystal, by 0.53 eV, which would lower the zero-phonon line by as much.", "At a charge of −1 the extra electrons spread widely from each of the search's usual starting structures that settled in PBEsol, whose conduction band lies too low. A DX centre isn't ruled out.", "At a charge of −1, but for the move of the conduction-band bottom to HSE06's, electrons are bound hardly more deeply than in the perfect crystal, if at all, and may lie on the host. So that charge isn't counted. Whether a charge more negative than 0 is stable isn't known, since that turns on an energy that this method can't give.", "These numbers aren't settled, and are only for information. With the Fermi level at the valence-band top, the formation energy came out at 5.76 eV at a charge of −1. Counted from the valence-band top, the runs put the level (0/−1) at 4.10 eV.", "O₂ is taken as no richer than at 1000 K and 1 bar, and all else is at 0 K. With the Fermi level less than 1.92 eV above the valence-band top its energy is below zero, so it would form until it had pushed the Fermi level back.", "Each charge's spin was chosen in PBEsol, unless a triplet was run as above, and at a k-point that splits degenerate levels, so a higher one may be the true one. Only the nearest neighbours are listed, so longer bonds may be left out. In such a compound of V, HSE06's gap may be too wide as well as too narrow, and the levels' depths err with it. The edges' error also passes into the formation energies of charged states, and of those with a shallow or localised carrier."]}, "run_times": {"this_property": ["Our DFT code, r²SCAN single point (36 atoms, 24 k-points): 8 s on 16 vCPUs (AMD EPYC).", "Our DFT code, HSE06 single point with band energies (36 atoms, 12 k-points, bands at 4 k-points): 3.2 min on 16 vCPUs (AMD EPYC).", "Our DFT code, r²SCAN single point with band energies (36 atoms, 60 k-points, bands at 4 k-points): 13 s on 16 vCPUs (AMD EPYC).", "Our DFT code, r²SCAN DFPT Γ-point phonons, permittivity and Born charges with their ground state (36 atoms, 24 k-points, further k-points of its own for the field's response): 1.7 min on 16 vCPUs (AMD EPYC).", "pydefect, finite-size charge corrections, 14 runs: 2 to 3 s each on 4 vCPUs, summing to 31 s.", "Our DFT code, r²SCAN relaxation of a supercell's atoms, to compare its spins, 2 runs (108 atoms, 1 k-point): 2.0 min (2 steps) and 32 min (spin-polarised, 12 steps) on 4 vCPUs (Intel Xeon).", "Its runs, timed or not, include those on the perfect crystal, and any on an element, but not those behind its hull of competing phases."]}}